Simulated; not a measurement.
{"formula": "MoCoRu2", "space_group": "P4/mmm", "property": "magnetic moments under pressure", "method": {"name": "r²SCAN, from cells of slightly less and more volume with the shape and atoms relaxed, at 0 K", "program": "dft", "known_error": "In our tests of r²SCAN on three strongly magnetic metals, the net moment's fall with pressure was within 12% of the measured one in two of them, but three times too small in YFe₂, and in 29 crystals whose d ln m/d ln V was 1 or more, another meta-GGA found no magnetic order in half, and typically differed by a factor of two in the rest."}, "notes": ["The remaining notes are on the crystal's structure and ground state.", "r²SCAN puts the magnetic metals Cr, Fe and Co too low in energy beside many of their compounds, so one that has been made can seem unstable, most of all where that element is among its competing phases.", "r²SCAN can give a metal moments that are too large, or that the real one lacks, and can choose the wrong order."], "caution": "Some of these results are doubtful; see the notes after them.", "values": {"log_moment_slope_with_log_volume": null, "hydrostatic_bulk_modulus_GPa": null}, "structure": {"cell": {"a": 3.778, "c": 3.717}, "sites": [["Mo", "1a", 0, 0, 0], ["Co", "1c", 0.5, 0.5, 0], ["Ru", "2e", 0, 0.5, 0.5]], "relaxed_in": "r²SCAN", "starting_structure": "a calculated one from the Alexandria database"}, "ground_state": {"method": "r²SCAN", "program": "dft", "energy_above_hull_meV_per_atom": 109, "magnetic_order": "antiferromagnetic"}, "notes_on_the_results": {"notes": ["Under pressure the cell's shape doesn't follow smoothly, so the numbers that follow may be far off, and don't count as results. With 2% less and more volume (steps of 0.02 in ln V), and the shape and atoms relaxed, in the same magnetic order, the pressure changes by +4.85 and −4.98 GPa, which is a bulk modulus of 246 GPa. Each 1% of volume changes a by 0.37% and c by 0.26%. The integral of the spin density's size, which is 0.40 μB per atom, changes by −21.48% when squeezed and by +12.60% when stretched. Those make no single slope, as where the spin state changes. The squeezed side alone gives a d ln m/d ln V of 10.74 and the stretched side 6.30, and neither counts as a result.", "The remaining notes are on the crystal's structure and ground state.", "In its magnetic order, a distortion strains the crystal by up to 0.7%, which is averaged out in the structure that is given."]}, "run_times": {"this_property": ["r²SCAN relaxation in a fixed cell, 9 runs (8 atoms, 800 k-points, spin-polarised, 1 step): 25 to 65 s each on 16 vCPUs (Intel Xeon), summing to 5.6 min."]}}